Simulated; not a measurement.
{"formula": "YAg2GaS4", "space_group": "P1", "property": "point defect", "of": {"defect": "Mg on Y's site", "site": ["Y", "1a", 0.3793, 0.5927, 0.9736]}, "method": {"name": "HSE06 supercell at one k-point, with the atoms held where r²SCAN left them after a search in PBEsol, and corrected for its size", "program": "VASP 6.6.1, with our DFT code for the band gap and the permittivities, and pydefect 0.10.1 for the correction", "known_error": "Only two deep acceptors' levels were checked, which were 0.06 and 0.13 eV deeper than measured; it binds localised holes less deeply than our study in r²SCAN, by up to 2 eV in the widest gaps."}, "notes": ["Charges from +1 to −1 were calculated, in a supercell of 64 atoms whose images lie 12.2 Å apart. There, at one mean-value k-point, away from Γ, VASP relaxed eleven defect structures with PBEsol, and then, with r²SCAN, the best at each charge that the defect held. A relaxation stops, often at its first step in the second functional, once it is predicted to gain under 4 meV more in the first or 8 meV in the second, and that gain is counted. One that runs out of steps may have up to 50 meV left. The size correction (after Kumagai and Oba) uses a static permittivity of 10.6 to 13.5 by axis. Of two sites it is on the one that is lowest at a charge of −1, by 0.18 eV in PBEsol. Its other charges were started only there, and on another site its levels may differ.", "This Mg has no valence electron left to give once the defect's charge is −1, so at +1 the further holes are on the host's atoms. Only the nearest neighbours are listed, so longer bonds may be left out.", "The remaining notes are on the crystal's structure and ground state.", "r²SCAN puts Cu's and Ag's filled d levels too high, so such a compound's gap is typically 0.6 to 1.1 eV too narrow, and can close."], "caution": "Some of these results are doubtful; see the notes after them.", "values": {"host_band_gap_eV": 1.76, "stable_charges": [1, 0, -1], "transition_levels": [{"charges": "+1/0", "above_valence_band_eV": 0.24, "below_conduction_band_eV": 1.51}, {"charges": "0/-1", "above_valence_band_eV": 0.34, "below_conduction_band_eV": 1.42}]}, "structure": {"cell": {"a": 7.535, "b": 7.786, "c": 7.801, "alpha": 103.25, "beta": 109.99, "gamma": 112.96}, "sites": [["Ag", "1a", 0, 0, 0], ["Ag", "1a", 0.2212, 0.9388, 0.4368], ["Ag", "1a", 0.4782, 0.1818, 0.1636], ["Ag", "1a", 0.7244, 0.4127, 0.9578], ["Y", "1a", 0.3793, 0.5927, 0.9736], ["Y", "1a", 0.8565, 0.0787, 0.4417], ["Ga", "1a", 0.4332, 0.5495, 0.5205], ["Ga", "1a", 0.9695, 0.5799, 0.5732], ["S", "1a", 0.2873, 0.372, 0.1832], ["S", "1a", 0.3479, 0.3088, 0.6533], ["S", "1a", 0.3521, 0.7784, 0.6914], ["S", "1a", 0.4241, 0.8868, 0.2559], ["S", "1a", 0.812, 0.7776, 0.6268], ["S", "1a", 0.8255, 0.7899, 0.1558], ["S", "1a", 0.8793, 0.3556, 0.2738], ["S", "1a", 0.929, 0.3911, 0.7578]], "relaxed_in": "r²SCAN", "starting_structure": "a calculated one from the Alexandria database"}, "ground_state": {"method": "r²SCAN", "program": "our DFT code", "energy_above_hull_meV_per_atom": 92, "magnetic_order": "none"}, "notes_on_the_results": {"notes": ["VASP then ran HSE06 on three of the defect's structures and on the perfect cell, with the atoms held. Those are the states that were stable in r²SCAN or might become so, and the hybrid hasn't tested any other charge. The valence-band top is the perfect cell's highest level, moved by r²SCAN's step from its k-point to the true top, and the gap of 1.8 eV is HSE06's by our DFT code.", "As the Fermi level rises through the gap, the defect's charge goes from +1 to 0, then −1. (+1/0) lies 0.24 eV above the valence-band top and 1.51 eV below the conduction-band bottom. (0/−1) lies 0.34 eV above the valence-band top and 1.42 eV below the conduction-band bottom.", "Counting from the valence-band top, the study from r²SCAN's energies, in the same gap, has (+1/0) unsettled at 0.05 eV; (0/−1) at 0.50 eV. That study's energy at a charge of 0 isn't plain r²SCAN's, whose self-interaction tends to spread a carrier. The trapped hole's energy is taken from its orbital, as calculated in the same structure without that carrier.", "At a charge of −1, it has 6 S at 2.44 to 2.92 Å, where Y had 6 S at 2.60 to 2.89 Å. At a charge of 0, with one unpaired electron and 62% of the atoms' spin on two S and one Ag, it has 6 S at 2.49 to 2.88 Å, where Y had 6 S at 2.60 to 2.89 Å. At a charge of +1, it has 6 S at 2.53 to 2.95 Å, where Y had 6 S at 2.60 to 2.89 Å, and lies 0.4 Å off the site, and one Ag atom has moved 1.2 Å off its site, and two S have formed a bond of 2.18 Å.", "With self-interaction taken out, the study in r²SCAN traps a hole 0.50 eV from the valence-band top, at a charge of 0. Methods can differ by half an eV or more on such a carrier, even on one structure.", "The charge 0 is stable by only 0.05 eV, which is within this method's error, so it may not be stable at all."]}, "run_times": {"this_property": ["Our DFT code, r²SCAN single point (16 atoms, 3×3×3 k-mesh): 25 s on 4 vCPUs (Intel Xeon).", "Our DFT code, HSE06 single point (16 atoms, 48 k-points): 3.5 min on 32 vCPUs (Intel Xeon).", "Our DFT code, r²SCAN single point with band energies (16 atoms, 4×4×4 k-mesh, bands at 4 k-points): 21 s on 16 vCPUs (Intel Xeon).", "Our DFT code, r²SCAN DFPT Γ-point phonons, permittivity and Born charges with their ground state (16 atoms, 4×4×4 k-mesh, further k-points of its own for the field's response): 5.7 min on 16 vCPUs (Intel Xeon).", "pydefect, finite-size charge corrections, 15 runs: 2 to 3 s each on 4 vCPUs, summing to 39 s.", "Its runs, timed or not, include those on the perfect crystal, and the semilocal search for the defect's structures."]}}